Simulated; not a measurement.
{"formula": "CsFe2S3", "space_group": "Cmcm", "property": "magnetic ground state among collinear orders", "method": {"name": "r²SCAN+rVV10", "program": "dft", "known_error": "On insulators without a U in our tests, it told rightly whether a magnet has a net moment or is an antiferromagnet in 124 of 135, missed measured ordered moments by 0.4 μB on average, and gave an order to 9 of 22 that really have none. Its competing phases and elements may have used one too. Put on one zero, their energies agreed within 0.13 meV per atom in nine of ten, but about one magnetic run in fifty ended in another state."}, "notes": ["The moments are spins alone, and a site's is that within a sphere whose radius is about 0.4 of its atom's shortest bond.", "Without a U, the gap in r²SCAN+rVV10 of a compound with moments on an open d shell can be several times too narrow."], "caution": "Some of these results are doubtful; see the notes after them.", "values": {"magnetic_order": "antiferromagnetic", "kind_of_order_is_decided_in_this_method": true, "net_moment_μB_per_formula_unit": 0.0, "site_moments_μB": {"Fe": [3.08, -3.08]}, "list_of_orders": [{"order": "the ground state's order (spins opposed in none of the Fe–Fe pairs at 2.65 Å, all at 2.75 Å, half at 6.09 Å and none at 6.11 Å)", "energy_meV_per_magnetic_atom": -576}, {"order": "spins opposed in none of the Fe–Fe pairs at 2.65 Å, all at 2.75 Å, none at 6.09 Å and none at 6.11 Å", "energy_meV_per_magnetic_atom": -575}, {"order": "spins opposed in all of the Fe–Fe pairs at 2.65 Å, all at 2.75 Å, all at 6.09 Å and all at 6.11 Å", "energy_meV_per_magnetic_atom": -375}, {"order": "spins opposed in all of the Fe–Fe pairs at 2.65 Å, none at 2.75 Å, all at 6.09 Å and all at 6.11 Å", "energy_meV_per_magnetic_atom": -148}, {"order": "parallel spins", "energy_meV_per_magnetic_atom": 0}]}, "structure": {"cell": {"a": 9.443, "b": 11.457, "c": 5.501}, "sites": [["Cs", "4c", 0, 0.1656, 0.25], ["Fe", "8e", 0.3594, 0, 0], ["S", "4c", 0, 0.614, 0.25], ["S", "8g", 0.2325, 0.8918, 0.25]], "relaxed_in": "r²SCAN+rVV10", "starting_structure": "a measured one from the Crystallography Open Database"}, "ground_state": {"method": "r²SCAN+rVV10", "program": "dft", "energy_above_hull_meV_per_atom": 0}, "notes_on_the_results": {"notes": ["By their coarse meshes of k-points, the list's energies can be several meV off.", "Spins are parallel out to 2.65 Å, and opposed in all of the Fe–Fe pairs at 2.75 Å and in all at 3.82 Å.", "This is the lowest state found from 27 collinear starts. The list's distances and energies, per Fe, are from rougher runs with fewer k-points, on one structure close to the final one. With the two compared states relaxed and with the full k-points, this state lies 513 meV per Fe below parallel spins. The list leaves out further states, from −147 up. In the list, the states at −375, −148 and 0 are metals."]}}